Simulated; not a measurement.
{"material": "amorphous Zr₆₆.₇Co₁₆.₆Fe₁₆.₆", "nominal_atomic_percent": {"Co": 16.6, "Fe": 16.6, "Zr": 66.7}, "how_its_cells_were_made": "The learned potential PET-OMat-S 1.0 cooled 6 melts of about 96 atoms (starting temperature 1700 to 2000 K) at 13 to 15 K/ps, with its pressure corrected to DFT's, to 45% of their starting temperature, and then to 300 K in a few ps. VASP, in r²SCAN at one k-point, with collinear spin from a ferromagnetic start, then relaxed each glass's atoms and volume at 0 K. So fast a quench leaves more disorder than a real glass has, and the composition may really crystallise or unmix.", "cell": "Number 5 of 6. One cell's values scatter about the glass's.", "atoms_in_the_cell": {"Co": 16, "Fe": 16, "Zr": 64}, "structure": {"method": "A learned potential's quench, relaxed in r²SCAN by VASP.", "cubic_cell_side_angstrom": 12.207, "positions_angstrom": {"Co": [[1.37, 10.26, 7.32], [10.98, 6.37, 4.12], [7.19, 6.43, 2.94], [2.13, 7.16, 9.98], [2.16, 5.47, 8.09], [2.17, 6.85, 1.65], [1.74, 1.97, 9.76], [8.85, 9.84, 6.22], [4.06, 3.85, 3.59], [5.0, 8.43, 7.43], [5.01, 4.02, 0.96], [7.73, 0.16, 10.96], [6.91, 0.91, 3.55], [4.66, 0.43, 7.44], [11.45, 0.32, 1.64], [0.27, 5.73, 6.24]], "Fe": [[4.24, 7.13, 5.54], [9.02, 5.05, 3.39], [0.86, 10.76, 2.37], [7.41, 5.18, 8.38], [3.14, 11.24, 1.58], [9.79, 4.04, 0.02], [4.38, 8.95, 1.51], [10.36, 10.98, 10.16], [8.48, 3.68, 5.28], [5.47, 8.87, 11.6], [0.89, 10.21, 4.96], [7.96, 10.48, 4.14], [10.43, 8.24, 10.93], [1.67, 1.02, 1.92], [0.16, 2.77, 2.58], [11.46, 1.46, 6.58]], "Zr": [[9.01, 0.99, 5.07], [2.75, 11.91, 4.09], [8.29, 9.94, 11.41], [1.78, 0.61, 6.76], [0.43, 9.55, 9.63], [10.46, 10.25, 3.49], [6.92, 1.84, 0.46], [6.51, 5.56, 5.47], [11.96, 0.65, 4.12], [6.94, 7.32, 10.4], [9.63, 2.5, 2.26], [3.81, 10.36, 6.52], [3.78, 2.78, 8.32], [12.2, 8.05, 2.56], [0.83, 3.48, 7.48], [9.83, 2.95, 7.65], [11.14, 10.12, 0.35], [6.7, 11.52, 6.23], [11.54, 5.02, 1.84], [4.34, 1.67, 2.25], [1.48, 5.93, 4.09], [2.39, 4.59, 10.43], [8.42, 11.82, 1.87], [3.57, 8.95, 9.71], [7.38, 7.81, 7.21], [8.76, 7.76, 4.26], [3.5, 1.83, 11.58], [6.67, 3.43, 3.29], [1.96, 2.69, 4.4], [3.52, 4.8, 5.96], [9.46, 6.01, 10.22], [5.6, 4.16, 10.63], [9.6, 5.76, 6.61], [11.95, 0.68, 9.23], [4.63, 6.16, 8.57], [5.18, 11.29, 11.96], [11.15, 3.72, 4.79], [11.51, 8.17, 5.86], [4.64, 6.2, 2.92], [11.44, 3.81, 10.17], [6.81, 2.84, 7.19], [5.83, 8.66, 4.66], [12.04, 6.51, 8.64], [0.45, 2.51, 0.03], [8.83, 0.05, 8.57], [2.47, 4.24, 1.53], [2.2, 7.74, 6.96], [2.1, 9.07, 0.27], [10.01, 0.94, 11.73], [9.61, 7.31, 1.06], [5.52, 11.13, 3.06], [5.96, 0.96, 9.52], [4.14, 6.65, 11.98], [0.26, 6.69, 11.69], [6.92, 8.6, 1.64], [2.81, 8.85, 3.62], [11.09, 11.15, 6.68], [1.3, 11.82, 11.78], [9.64, 8.98, 8.68], [4.82, 1.72, 5.3], [8.32, 3.06, 10.2], [2.98, 11.86, 9.31], [6.22, 10.14, 8.98], [7.38, 5.11, 0.75]]}}, "density": {"method": "The volume that VASP's r²SCAN gave after the learned potential's quench.", "known_error": "Against 31 measured amorphous metals it was 3% high on average, and its root-mean-square error in a change was 9%.", "g_per_cm3": 7.01}}